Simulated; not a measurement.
{"formula": "ScTaFeRu", "space_group": "P4mm", "property": "optical response and colour of a metal", "method": {"name": "r²SCAN", "program": "dft", "known_error": "In our tests on 21 metals, its reflectance near 633 nm missed the measured one by 4 percentage points in the median, but by 19 to 28 in copper, TiN and AuAl₂, and in an earlier test by 38 in VN."}, "notes": ["The spectrum is that of independent particles, without local fields or spin–orbit coupling. The free electrons' damping isn't calculated, but taken as 0.1 eV. The transitions between bands are smeared by 0.1 eV, and their lifetimes, which would smooth peaks and dips, are left out.", "A reflectance is a flat surface's at normal incidence, and the colour is that of its mirror reflection in daylight. They and ε are means over polarisations. The film is free-standing and has that mean ε, and the sunlight is AM1.5G. The sphere is far smaller than the wavelength, and a value for a range is a mean over photon energy. The dip is the lowest clear local minimum from 390 to 750 nm, and its place is only rough.", "These are the figures of the magnetic order that is given, and can change much with that order. The plasma energy and colour can be far off if the moments are false.", "The lowest plasmon is taken as the first energy at which ε₁ rises through zero with an ε₂ under 2, or under 5 if that zero is sharp. The strongest peak of energy loss can lie far higher. Over 8 eV ε₁ often grazes zero, so the plasmon can be many eV wide, and another zero could have counted. Its energy hasn't been tested against measurement.", "The remaining notes are on the crystal's structure and ground state.", "r²SCAN puts the magnetic metals Cr, Fe and Co too low in energy beside many of their compounds, so one that has been made can seem unstable, most of all where that element is among its competing phases.", "r²SCAN can give a metal moments that are too large, or that the real one lacks, and can choose the wrong order."], "caution": "The crystal's structure or ground state is in some doubt; see the notes after the results.", "values": {"unscreened_plasma_energy_of_free_electrons_eV": 3.41, "least_unscreened_plasma_energy_over_polarisations_eV": 2.84, "polarisation_of_plasmon_and_onset": "across c", "lowest_plasmon_eV": 13.9, "interband_onset_eV": null, "reflectance_percent": {"450 nm": 53, "550 nm": 51, "633 nm": 52, "650 nm": 52}, "permittivity_at_633_nm": {"ε1": 9.5, "ε2": 23}, "dip_in_reflectance": {"wavelength_nm": 580, "reflectance_percent": 50}, "interband_ε2": {"0.5 eV": 39, "0.75 eV": 29, "1 eV": 28, "1.25 eV": 27, "1.5 eV": 25, "2 eV": 22, "3 eV": 23, "5 eV": 15}, "colour_CIELAB": {"L*": 77, "a*": 0, "b*": -2, "C*": 2}, "sunlight_absorbed_by_an_opaque_piece_percent": 46, "daylight_through_a_10_nm_film_percent": 19, "width_of_hyperbolic_range_eV": 0.0, "absorption_of_a_small_sphere_in_water_um2_per_um3": {"400 to 700 nm": 9.0, "700 to 1350 nm": 4.1}, "mean_interband_ε2_from_800_to_2500_nm": 29}, "structure": {"cell": {"a": 3.127, "c": 6.299}, "sites": [["Sc", "1a", 0, 0, 0], ["Ta", "1a", 0, 0, 0.4865], ["Fe", "1b", 0.5, 0.5, 0.2655], ["Ru", "1b", 0.5, 0.5, 0.732]], "relaxed_in": "r²SCAN", "starting_structure": "a calculated one from the Alexandria database"}, "ground_state": {"method": "r²SCAN", "program": "dft", "energy_above_hull_meV_per_atom": 58, "magnetic_order": "antiferromagnetic", "kind_of_order_is_decided_in_this_method": false}, "notes_on_the_results": {"notes": ["The free electrons' plasma energy is 3.41 eV (3.7 across c and 2.8 along c). The plasmon is given for light polarised across c, where the crystal conducts best. That polarisation's ε₁ first rises through zero at 0.78 eV, but with an ε₂ of 32 that is too damped to count as a plasmon. The lowest zero that is sharp, or has little loss, is the plasmon at 13.90 eV.", "For light polarised across c, the ε₂ of the transitions between bands is already over 1 at 0.3 eV, the lowest energy that is looked at, so no onset is given. A clear window, in which it stays under 1 just above the plasmon, is looked for only where the plasmon lies under 5 eV.", "The absorption of a small sphere of it in water has no strong, clear peak between 0.5 and 5 eV, but rises to 35 μm² per μm³ by 5 eV. The sphere's plasmon needs ε₁ near −3.5 and a small ε₂.", "From 0.51 eV to 0.78 eV, ε₁ is negative for one polarisation and positive for another. But to count as hyperbolic it has to be larger in size than ε₂ in both, and no such range is 0.05 eV wide. Within that stretch it comes nearest at 0.60 eV, where ε is −13 + 50i across c and 14 + 23i along c.", "The remaining notes are on the crystal's structure and ground state.", "The magnetic order is undecided, since the lowest states are too close to rank with confidence."]}, "run_times": {"this_property": ["r²SCAN single point with independent-particle optics (8 atoms, 1,728 k-points, 432-point k-mesh for the optics, 135 bands, k·p interpolation between the k-points, spin-polarised): 78 s on 16 vCPUs (AMD EPYC)."]}}